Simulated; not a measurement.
{"series": "Guests put into the same voids of amorphous Ni₅₀Zr₅₀, in which only the guest changes", "guest": "Ta", "host": "amorphous Ni₅₀Zr₅₀", "what": "One extra Ta atom, put in turn into each cell's roomiest void and the roomiest that lies 4.5 Å or more from that, and the lowest way that was found out of the place in which it comes to rest. That can be the site of a host atom, which it has pushed away. These are single hops, often uphill or with neighbours moving too, and not a path across the film.", "method": "Plane-wave PAW DFT in our DFT code, in neutral cells at the host's own lattice, with a Gaussian smearing of 0.1 eV and no vibrational terms. r²SCAN relaxed the atoms to about 0.025 eV/Å, and ran climbing-image elastic bands to 0.06, at the one k-point (¼, ¼, ¼) and without the program's default test that a top has only one unstable direction. Its energies are single points with a search for lower electronic states, on a shifted 2×2×2 mesh, with a smooth cutoff centred on 510 eV, and are extrapolated to no smearing. PBEsol and RPBE have the same structures, scaled to the host's volume in that functional, with no relaxation or search of their own, so a very low barrier can come out negative. They start from r²SCAN's state, or for a foreign guest from V to Ni afresh, with a moment on it.", "search": "The learned potential PET-MAD-S 1.6 let the guest fall, up to six times, to any lower state that it found within 2 Å or behind a barrier under 0.3 eV. It then pulled it in up to 16 directions until it rested in a well 2 Å or more away, and relaxed up to six of those paths. r²SCAN ran up to four of the lowest. From r²SCAN's start, another learned potential then made bands to up to 32 points around the guest, and r²SCAN ran up to three of the lowest. Where r²SCAN met a lower start, both searches proposed again from there, for up to six rounds in all. r²SCAN's lowest band from the last start that moves the guest 1.8 Å or more is given, with any that ends in a well preferred.", "definitions": "The solution energy is the cell's with the guest, less the host's and that of an atom of the guest's element. Where the host relaxed to a lower state once the guest was taken out, that state is the reference (host_settled_by_eV). The barrier is the path's top over its start, and the top over the element is the sum of those two. Any settling of the glass along the path counts in its top and end. An element's reference is its crystal, relaxed in each functional: body-centred cubic Ta. A rate is (kT/h) exp(−barrier/kT), with that prefactor assumed, for a guest that is already at the start. It ignores the hop back, and so is no rate of diffusion. Neighbours lie within 0.45 Å of the sum of the two covalent radii. Charges and volumes are Bader's, and are null where the program warned of unstable basins at or beside the guest, and for Be, whose charges proved erratic. Moments are Hirshfeld's, and in a host that is otherwise no magnet a small one on the cell alone may be an artefact. atoms_near lists those within 3.6 Å of the guest, by their x, y and z from it in Å. band is at the one k-point, and gives each image's distance of the guest from its start in Å, and its energy in eV. Of the other bands, an unfinished one was usually stopped as too high, so its top is no saddle, and one to no well ends under 0.05 eV below its top. band's_warnings are the program's own codes. estimated_change_at_a_relaxed_volume_eV comes from the pressures and the bulk modulus, and isn't included in any value.", "lab_check": "This missed its check. In 16 scored cases in glasses of metals alone, the main method's mean barrier was on average 48% from the measured activation energy of diffusion (Hahn et al., 1987; Dörner and Mehrer, 1991; Sharma et al., 1994; Faupel et al., 2003; Rigoni et al., 2024), and too low in all, where our mark was 20%. So these single hops' barriers and rates shouldn't be taken for those of long-range diffusion. Changes between guests in one glass were off by a mean of 0.18 eV, or 65% of their measured size, and 8 of the 8 over 0.3 eV had the right sign. Ag's mean barrier in CuZr was 32% over a doubtful measurement that we had set aside beforehand. No solution energy was checked.", "known_errors": "Sites differ, so in nitrides and carbides a case's mean solution energy has a standard error of about 0.24 eV (34% of its typical size), and its mean barrier one of 0.23 eV (18%). In other hosts those are 0.16 eV (26%) and 0.18 eV (16%). A missed path leaves a barrier too high, and a missed site leaves a solution energy too high and usually its barrier too low. A settling of the glass that no run exposed counts as binding, and leaves a solution energy too low. The later rounds of the search lowered the first round's top by over 0.1 eV in 161 of 791 voids. In 5% of hops the motion across the top is chiefly the host's, so the barrier of the guest's own step may differ. In 15 cases, a search twice as hard from another seed moved 90 solution energies by a mean of 0.24 eV (31% of their mean size): 22 down and 14 up by over 0.1 eV, and at worst by 2.0. It moved 88 barriers by a mean of 0.29 eV (22% of their mean size): 22 down and 24 up by over 0.1 eV, and at worst by 2.5. It moved those 15 cases' mean barriers by a mean of 0.16 eV (12% of their mean size). Going from the one k-point to the mesh moved 1309 barriers of voids and vacancies by a mean of 0.05 eV (5% of their mean size), and a 3×3×3 mesh then moved 16 voids' barriers by a mean of 0.02 eV (1% of their mean size). VASP's r²SCAN, on the same structures, differed from 23 barriers by a mean of 0.005 eV (0.5% of their mean size). The test of a top's order left 13 voids' barriers unchanged, 12 of them in metallic glasses. Three more, in trial cells of nitrides, gave no comparison, as the repeat found a lower start. No larger cell was tried.", "the_host": {"cells": "3 periodic cells with no surface, chosen from four or five for a low energy and no strong Bragg peak, though so small a cell can be partly ordered or demixed. Learned potentials quenched them from the melt (NEP89, under 1 GPa, at about 1, 20 and 30 K/ps). The learned PET-MAD-S 1.6 annealed each briefly and kept whichever of 380 or more local disturbances, swaps of unlike atoms among them, lowered it, and r²SCAN relaxed it to about zero stress. Such a glass can still settle further, and a deposited film can be more porous, less pure or crystalline.", "atoms_in_a_cell": {"Ni": 50, "Zr": 50}, "in_r²SCAN_without_spin": {"density_g_cm3": 7.52, "one_cell's_rough_bulk_modulus_GPa": 140, "states_at_the_Fermi_level_per_eV_and_atom": 0.84, "mean_Bader_charges_e": {"Ni": -1.28, "Zr": 1.28}}}, "over_the_voids": {"solution_energy_eV": {"count": 6, "mean": {"r²SCAN": 0.62, "PBEsol": 0.62, "RPBE": 0.66}, "r²SCAN's_range": [-0.11, 1.32], "r²SCAN's_standard_error": 0.21, "methods'_agreement_beyond_0.05_eV": {"on_each_member's_sign": {"agree": 5, "disagree": 0, "too_close_to_tell": 1}, "on_each_pair's_order": {"agree": 15, "disagree": 0}}}, "barrier_eV": {"count": 6, "mean": {"r²SCAN": 1.35, "PBEsol": 1.32, "RPBE": 1.22}, "r²SCAN's_range": [0.8, 2.27], "r²SCAN's_standard_error": 0.21, "methods'_agreement_beyond_0.05_eV": {"on_each_member's_sign": {"agree": 6, "disagree": 0}, "on_each_pair's_order": {"agree": 13, "disagree": 0, "too_close_to_tell": 2}}}, "top_over_the_element_eV": {"count": 6, "mean": {"r²SCAN": 1.97, "PBEsol": 1.93, "RPBE": 1.88}, "r²SCAN's_range": [1.28, 2.54], "r²SCAN's_standard_error": 0.17, "methods'_agreement_beyond_0.05_eV": {"on_each_member's_sign": {"agree": 6, "disagree": 0}, "on_each_pair's_order": {"agree": 12, "disagree": 0, "too_close_to_tell": 3}}}}, "voids": [{"cell": 1, "solution_energy_eV": {"r²SCAN": -0.11, "PBEsol": -0.12, "RPBE": -0.02}, "barrier_eV": {"r²SCAN": 1.39, "PBEsol": 1.39, "RPBE": 1.27}, "top_over_the_element_eV": {"r²SCAN": 1.28, "PBEsol": 1.28, "RPBE": 1.25}, "end_over_start_eV": {"r²SCAN": 1.0, "PBEsol": 1.07, "RPBE": 1.0}, "log10_of_the_hop's_rate_per_s": {"100 °C": {"r²SCAN": -5.9, "PBEsol": -5.9, "RPBE": -4.2, "spread": 1.7}, "400 °C": {"r²SCAN": 2.7, "PBEsol": 2.7, "RPBE": 3.7, "spread": 1.0}}, "in_r²SCAN": {"start's_distance_from_the_void_Å": 1.2, "at_the_start": {"neighbours": {"Ni": {"count": 7, "shortest_Å": 2.46, "mean_Å": 2.85}, "Zr": {"count": 9, "shortest_Å": 2.92, "mean_Å": 3.24}}, "charge_e": 0.34, "volume_Å³": 19.2, "moment_μB": 0.0, "atoms_near": "Ni -2.24 -0.59 0.81; Ni 2.45 0.05 -0.62; Ni -0.80 -2.78 -0.18; Ni -2.42 1.12 -1.19; Zr 1.74 0.07 2.35; Ni -0.95 0.08 2.86; Ni 0.08 2.41 1.85; Ni 1.50 1.72 -2.04; Zr -0.60 2.92 -0.77; Zr -0.51 0.57 -3.04; Zr 1.06 -2.04 -2.15; Zr 1.89 -2.43 0.74; Zr -2.41 -1.47 -1.67; Zr -2.51 1.81 1.58; Zr -0.77 -2.46 2.33; Zr 2.40 2.47 0.54"}, "host_atoms_displaced_over_1_Å_at_the_start": {"Ni": 3, "Zr": 1}, "rise_in_the_cell's_pressure_on_insertion_GPa": 1.51, "estimated_change_at_a_relaxed_volume_eV": {"solution_energy": -0.08, "barrier": -0.03}, "at_the_top": {"neighbours": {"Ni": {"count": 6, "shortest_Å": 2.37, "mean_Å": 2.82}, "Zr": {"count": 7, "shortest_Å": 2.85, "mean_Å": 3.08}}, "charge_e": 0.14, "volume_Å³": 19.1, "moment_μB": 0.0, "atoms_near": "Ni -1.65 0.79 1.50; Ni 1.92 1.46 -0.46; Ni -0.81 -2.07 1.16; Zr 1.96 -0.92 -1.86; Zr -2.67 -0.25 -1.07; Zr 2.34 -0.96 1.42; Ni -1.89 2.30 -0.59; Zr 1.30 1.72 2.14; Zr 0.12 1.85 -2.52; Ni -0.36 -0.51 -3.23; Ni -0.66 -2.51 -2.02; Zr -0.23 -0.98 3.19; Zr 1.03 -3.28 -0.23"}, "moving_most_across_the_top": "Ni, 2.5 Å from the guest", "at_the_end": {"neighbours": {"Ni": {"count": 7, "shortest_Å": 2.41, "mean_Å": 2.62}, "Zr": {"count": 6, "shortest_Å": 2.9, "mean_Å": 3.12}}, "charge_e": 0.41, "volume_Å³": 17.9, "moment_μB": 0.0}, "jump_Å": 3.07, "neighbours_left_behind": 9, "other_atoms_that_moved_over_1_Å": ["Zr 2.6", "Ni 2.4", "Ni 2.4", "Zr 2.1", "Ni 1.6", "Ni 1.5", "Ni 1.4", "Zr 1.3", "Ni 1.1"], "band": [[0.0, 0.0], [0.3, 0.41], [0.9, 1.05], [1.7, 1.36], [2.1, 1.04], [2.2, 0.85], [2.5, 0.85], [2.7, 0.92], [2.9, 1.12], [3.1, 1.1], [3.1, 0.98]], "band's_warnings": ["neb_end_point"], "other_bands'_tops_eV": ["1.42", "1.42", "1.79", "2.28", "1.81 (unfinished)", "2.07 (unfinished)"], "moved_with_spin": false, "rise_in_the_cell's_pressure_from_start_to_top_GPa": 0.22}}, {"cell": 1, "solution_energy_eV": {"r²SCAN": 0.97, "PBEsol": 1.03, "RPBE": 1.01}, "barrier_eV": {"r²SCAN": 0.97, "PBEsol": 0.94, "RPBE": 0.83}, "top_over_the_element_eV": {"r²SCAN": 1.94, "PBEsol": 1.97, "RPBE": 1.84}, "end_over_start_eV": {"r²SCAN": -0.74, "PBEsol": -0.83, "RPBE": -0.78}, "log10_of_the_hop's_rate_per_s": {"100 °C": {"r²SCAN": -0.2, "PBEsol": 0.2, "RPBE": 1.7, "spread": 1.9}, "400 °C": {"r²SCAN": 5.9, "PBEsol": 6.1, "RPBE": 7.0, "spread": 1.1}}, "in_r²SCAN": {"start's_distance_from_the_void_Å": 1.2, "at_the_start": {"neighbours": {"Ni": {"count": 5, "shortest_Å": 2.46, "mean_Å": 2.66}, "Zr": {"count": 9, "shortest_Å": 2.74, "mean_Å": 3.26}}, "charge_e": 0.21, "volume_Å³": 19.1, "moment_μB": 0.0, "atoms_near": "Ni -0.10 -1.41 -2.02; Ni 1.60 -1.87 -0.19; Ni 0.49 0.85 2.44; Ni 1.37 2.19 0.52; Zr 2.11 0.52 -1.66; Zr -2.54 -0.29 1.11; Zr 0.06 -1.78 2.37; Ni -2.69 1.33 -0.86; Zr -0.36 2.91 -1.25; Zr 2.92 0.02 1.61; Zr -1.39 0.94 -2.95; Zr -2.57 -1.91 -1.54; Zr -0.81 2.99 1.81"}, "host_atoms_displaced_over_1_Å_at_the_start": {"Zr": 1}, "rise_in_the_cell's_pressure_on_insertion_GPa": 1.96, "estimated_change_at_a_relaxed_volume_eV": {"solution_energy": -0.14, "barrier": -0.02}, "at_the_top": {"neighbours": {"Ni": {"count": 6, "shortest_Å": 2.49, "mean_Å": 2.81}, "Zr": {"count": 8, "shortest_Å": 2.69, "mean_Å": 3.25}}, "charge_e": 0.32, "volume_Å³": 19.1, "moment_μB": 0.0, "atoms_near": "Ni 1.76 -1.60 0.72; Ni -0.08 -1.92 -1.58; Ni 0.39 0.93 2.44; Zr 2.47 0.78 -0.72; Zr -2.25 0.33 1.68; Ni -2.55 1.39 -0.60; Ni 0.92 0.35 -2.82; Zr -0.03 3.06 -0.48; Zr -2.51 -1.65 -0.78; Ni 1.69 2.51 1.22; Zr 0.15 -1.49 2.99; Zr -1.33 1.91 -2.73; Zr 0.05 -3.58 0.32"}, "moving_most_across_the_top": "Ni, 2.5 Å from the guest", "at_the_end": {"neighbours": {"Ni": {"count": 6, "shortest_Å": 2.38, "mean_Å": 2.6}, "Zr": {"count": 9, "shortest_Å": 2.85, "mean_Å": 3.36}}, "charge_e": 0.53, "volume_Å³": 18.0, "moment_μB": 0.0}, "jump_Å": 3.4, "neighbours_left_behind": 7, "other_atoms_that_moved_over_1_Å": ["Zr 2.9", "Ni 2.6", "Zr 2.0", "Ni 1.7", "Zr 1.6", "Ni 1.1"], "band": [[0.0, 0.0], [0.2, 0.19], [0.9, 0.9], [1.7, 0.04], [1.8, -0.22], [2.0, 0.32], [2.3, 0.75], [2.6, 0.68], [3.0, -0.16], [3.4, -0.65], [3.4, -0.78]], "other_bands'_tops_eV": ["1.20", "1.24", "1.36 (unfinished)", "1.83 (unfinished)", "2.04 (unfinished)"], "moved_with_spin": false, "rise_in_the_cell's_pressure_from_start_to_top_GPa": 0.11}}, {"cell": 2, "took_the_site_of_a_host_atom": "Ni", "solution_energy_eV": {"r²SCAN": 0.6, "PBEsol": 0.6, "RPBE": 0.64}, "barrier_eV": {"r²SCAN": 1.35, "PBEsol": 1.34, "RPBE": 1.19}, "top_over_the_element_eV": {"r²SCAN": 1.95, "PBEsol": 1.94, "RPBE": 1.82}, "end_over_start_eV": {"r²SCAN": 1.09, "PBEsol": 1.15, "RPBE": 0.99}, "log10_of_the_hop's_rate_per_s": {"100 °C": {"r²SCAN": -5.3, "PBEsol": -5.2, "RPBE": -3.1, "spread": 2.2}, "400 °C": {"r²SCAN": 3.1, "PBEsol": 3.1, "RPBE": 4.3, "spread": 1.2}}, "in_r²SCAN": {"start's_distance_from_the_void_Å": 1.7, "at_the_start": {"neighbours": {"Ni": {"count": 4, "shortest_Å": 2.47, "mean_Å": 2.65}, "Zr": {"count": 8, "shortest_Å": 2.8, "mean_Å": 3.08}}, "charge_e": -0.14, "volume_Å³": 20.9, "moment_μB": 0.0, "atoms_near": "Ni 2.02 -1.15 0.84; Ni 0.19 2.49 0.60; Ni 1.16 1.65 -1.75; Zr 2.16 -0.74 -1.63; Zr -2.50 -0.08 1.31; Zr -1.50 1.95 -1.46; Ni 0.26 -1.59 2.41; Zr 0.07 1.18 2.84; Zr 0.19 -3.08 0.07; Zr -2.53 -1.19 -1.66; Zr 2.77 1.60 0.59; Zr -0.23 -0.20 -3.46; Ni -0.27 -2.61 -2.45"}, "host_atoms_displaced_over_1_Å_at_the_start": {"Ni": 1}, "rise_in_the_cell's_pressure_on_insertion_GPa": 1.51, "estimated_change_at_a_relaxed_volume_eV": {"solution_energy": -0.08, "barrier": -0.05}, "at_the_top": {"neighbours": {"Ni": {"count": 4, "shortest_Å": 2.4, "mean_Å": 2.54}, "Zr": {"count": 9, "shortest_Å": 2.71, "mean_Å": 3.22}}, "charge_e": -0.17, "volume_Å³": 20.4, "moment_μB": 0.0, "atoms_near": "Ni -1.19 -2.07 -0.23; Ni 1.58 -0.47 1.82; Ni 2.23 1.17 0.01; Zr 1.50 -1.94 -1.16; Zr -2.12 1.77 -0.28; Ni -2.26 -0.07 1.67; Zr 0.25 2.24 1.71; Zr 0.53 2.63 -1.58; Zr -1.30 0.15 -2.91; Zr 0.49 -2.84 1.68; Zr -0.47 -0.33 3.45"}, "moving_most_across_the_top": "Ni, 2.4 Å from the guest", "at_the_end": {"neighbours": {"Ni": {"count": 4, "shortest_Å": 2.39, "mean_Å": 2.53}, "Zr": {"count": 8, "shortest_Å": 2.77, "mean_Å": 3.1}}, "charge_e": -0.04, "volume_Å³": 19.9, "moment_μB": 0.0}, "jump_Å": 2.6, "neighbours_left_behind": 5, "other_atoms_that_moved_over_1_Å": ["Zr 1.7", "Ni 1.4", "Ni 1.3", "Ni 1.2", "Ni 1.2", "Ni 1.1"], "band": [[0.0, 0.0], [0.8, 0.85], [1.4, 0.82], [1.4, 0.87], [1.4, 0.62], [2.0], [2.6, 0.98]], "other_bands'_tops_eV": ["1.21", "1.65 (to no well)", "1.57 (unfinished)", "2.10 (unfinished)"], "proposed_paths_that_gave_no_band": 1, "moved_with_spin": false, "rise_in_the_cell's_pressure_from_start_to_top_GPa": 0.4}}, {"cell": 2, "solution_energy_eV": {"r²SCAN": 1.32, "PBEsol": 1.35, "RPBE": 1.28}, "barrier_eV": {"r²SCAN": 0.8, "PBEsol": 0.7, "RPBE": 0.72}, "top_over_the_element_eV": {"r²SCAN": 2.12, "PBEsol": 2.06, "RPBE": 1.99}, "end_over_start_eV": {"r²SCAN": 0.5, "PBEsol": 0.35, "RPBE": 0.45}, "log10_of_the_hop's_rate_per_s": {"100 °C": {"r²SCAN": 2.1, "PBEsol": 3.4, "RPBE": 3.2, "spread": 1.3}, "400 °C": {"r²SCAN": 7.1, "PBEsol": 7.9, "RPBE": 7.8, "spread": 0.8}}, "in_r²SCAN": {"start's_distance_from_the_void_Å": 0.9, "at_the_start": {"neighbours": {"Ni": {"count": 5, "shortest_Å": 2.43, "mean_Å": 2.8}, "Zr": {"count": 8, "shortest_Å": 2.73, "mean_Å": 3.05}}, "charge_e": -0.27, "volume_Å³": 20.9, "moment_μB": 0.0, "atoms_near": "Ni -2.24 -0.90 0.27; Ni -1.40 -0.28 -2.04; Zr 0.25 2.55 -0.95; Zr 2.51 -1.16 0.48; Ni 0.89 -0.40 2.63; Ni 2.47 1.36 -0.54; Zr 0.02 -2.42 -1.57; Zr -0.51 -2.33 1.80; Zr -1.71 0.61 2.43; Zr 1.73 0.11 -2.65; Zr 1.47 2.17 1.89; Ni -1.68 2.76 1.02; Zr -3.02 1.59 -0.93"}, "host_atoms_displaced_over_1_Å_at_the_start": {"Ni": 2, "Zr": 1}, "rise_in_the_cell's_pressure_on_insertion_GPa": 1.7, "estimated_change_at_a_relaxed_volume_eV": {"solution_energy": -0.1, "barrier": 0.01}, "at_the_top": {"neighbours": {"Ni": {"count": 4, "shortest_Å": 2.34, "mean_Å": 2.69}, "Zr": {"count": 8, "shortest_Å": 2.58, "mean_Å": 3.09}}, "charge_e": -0.29, "volume_Å³": 20.6, "moment_μB": 0.0, "atoms_near": "Ni 0.26 -0.16 2.32; Ni 1.55 1.65 -1.19; Zr 2.19 -1.07 -0.87; Zr -1.09 2.08 -1.38; Ni -2.65 -0.36 -0.58; Zr -1.27 -2.22 1.08; Zr -2.26 0.96 1.57; Zr -0.75 -1.85 -2.33; Zr 0.96 2.69 1.19; Ni 1.52 -2.34 1.39; Ni -2.11 0.14 -2.88"}, "moving_most_across_the_top": "the guest", "at_the_end": {"neighbours": {"Ni": {"count": 4, "shortest_Å": 2.38, "mean_Å": 2.7}, "Zr": {"count": 8, "shortest_Å": 2.74, "mean_Å": 3.08}}, "charge_e": -0.28, "volume_Å³": 21.5, "moment_μB": 0.0}, "jump_Å": 2.56, "neighbours_left_behind": 6, "other_atoms_that_moved_over_1_Å": ["Zr 1.7", "Ni 1.6", "Ni 1.4", "Ni 1.3", "Ni 1.1"], "band": [[0.0, 0.0], [0.1, 0.1], [0.2, 0.23], [0.4, 0.5], [0.6, 0.51], [1.1, 0.76], [1.5, 0.62], [1.7, 0.53], [2.1, 0.52], [2.4, 0.49], [2.6, 0.44]], "other_bands'_tops_eV": ["0.91 (unfinished)", "1.16 (unfinished)", "1.17 (unfinished)", "1.34 (unfinished)", "1.73 (unfinished)"], "moved_with_spin": false, "rise_in_the_cell's_pressure_from_start_to_top_GPa": -0.06}}, {"cell": 3, "solution_energy_eV": {"r²SCAN": 0.68, "PBEsol": 0.67, "RPBE": 0.73}, "barrier_eV": {"r²SCAN": 1.31, "PBEsol": 1.22, "RPBE": 1.1}, "top_over_the_element_eV": {"r²SCAN": 1.98, "PBEsol": 1.89, "RPBE": 1.83}, "end_over_start_eV": {"r²SCAN": 0.38, "PBEsol": 0.27, "RPBE": 0.25}, "log10_of_the_hop's_rate_per_s": {"100 °C": {"r²SCAN": -4.8, "PBEsol": -3.6, "RPBE": -1.9, "spread": 2.9}, "400 °C": {"r²SCAN": 3.4, "PBEsol": 4.0, "RPBE": 4.9, "spread": 1.5}}, "in_r²SCAN": {"start's_distance_from_the_void_Å": 1.1, "at_the_start": {"neighbours": {"Ni": {"count": 6, "shortest_Å": 2.48, "mean_Å": 2.62}, "Zr": {"count": 7, "shortest_Å": 2.81, "mean_Å": 3.2}}, "charge_e": 0.39, "volume_Å³": 18.4, "moment_μB": 0.0, "atoms_near": "Ni -2.42 -0.33 0.43; Ni 1.34 1.11 -1.77; Ni 1.60 -1.36 -1.46; Ni 1.55 -1.95 0.86; Ni -0.10 2.69 -0.45; Zr -0.76 1.87 1.96; Ni 1.64 2.04 1.12; Zr -0.85 -2.03 -1.83; Zr 0.99 -0.43 2.97; Zr 3.17 0.33 0.17; Zr -1.13 -2.57 1.56; Zr -1.44 1.37 -2.78"}, "host_atoms_displaced_over_1_Å_at_the_start": {"Ni": 2, "Zr": 1}, "rise_in_the_cell's_pressure_on_insertion_GPa": 1.77, "estimated_change_at_a_relaxed_volume_eV": {"solution_energy": -0.11, "barrier": -0.01}, "at_the_top": {"neighbours": {"Ni": {"count": 5, "shortest_Å": 2.36, "mean_Å": 2.65}, "Zr": {"count": 7, "shortest_Å": 2.71, "mean_Å": 3.07}}, "charge_e": 0.05, "volume_Å³": 19.5, "moment_μB": 0.0, "atoms_near": "Ni -1.67 -0.27 1.64; Ni 2.40 0.11 0.09; Ni 1.00 2.32 0.08; Zr 1.11 -2.27 -1.00; Ni -1.49 -2.52 0.19; Zr -2.01 2.19 0.32; Zr -2.69 -0.65 -1.14; Zr -0.56 1.80 -2.39; Ni -0.67 -0.71 -2.89; Zr 0.45 1.65 2.54; Zr 0.19 -2.54 2.14; Zr 2.14 0.21 -2.58"}, "moving_most_across_the_top": "Ni, 2.4 Å from the guest", "at_the_end": {"neighbours": {"Ni": {"count": 6, "shortest_Å": 2.52, "mean_Å": 2.68}, "Zr": {"count": 8, "shortest_Å": 2.65, "mean_Å": 3.19}}, "charge_e": 0.29, "volume_Å³": 17.4, "moment_μB": 0.0}, "jump_Å": 2.11, "neighbours_left_behind": 5, "other_atoms_that_moved_over_1_Å": ["Ni 2.8", "Ni 1.7", "Zr 1.5", "Zr 1.4", "Ni 1.2", "Ni 1.1"], "band": [[0.0, 0.0], [0.1, 0.27], [0.5, 0.84], [1.0, 1.07], [1.4, 1.36], [1.6, 1.19], [1.6, 1.06], [1.7, 0.99], [1.8, 0.91], [2.0, 0.69], [2.1, 0.5]], "other_bands'_tops_eV": ["1.39", "1.94 (unfinished)", "2.35 (unfinished)", "2.54 (unfinished)", "3.16 (unfinished)"], "moved_with_spin": false, "rise_in_the_cell's_pressure_from_start_to_top_GPa": 0.11}}, {"cell": 3, "took_the_site_of_a_host_atom": "Zr", "solution_energy_eV": {"r²SCAN": 0.27, "PBEsol": 0.18, "RPBE": 0.3}, "barrier_eV": {"r²SCAN": 2.27, "PBEsol": 2.29, "RPBE": 2.23}, "top_over_the_element_eV": {"r²SCAN": 2.54, "PBEsol": 2.47, "RPBE": 2.53}, "end_over_start_eV": {"r²SCAN": 1.6, "PBEsol": 1.42, "RPBE": 1.39}, "log10_of_the_hop's_rate_per_s": {"100 °C": {"r²SCAN": -17.7, "PBEsol": -18.1, "RPBE": -17.2, "spread": 0.9}, "400 °C": {"r²SCAN": -3.8, "PBEsol": -4.0, "RPBE": -3.5, "spread": 0.5}}, "in_r²SCAN": {"start's_distance_from_the_void_Å": 1.8, "at_the_start": {"neighbours": {"Ni": {"count": 6, "shortest_Å": 2.61, "mean_Å": 2.89}, "Zr": {"count": 9, "shortest_Å": 2.97, "mean_Å": 3.19}}, "charge_e": 0.02, "volume_Å³": 20.4, "moment_μB": 0.0, "atoms_near": "Ni -0.39 2.56 0.33; Ni 1.24 1.40 1.98; Ni -2.53 -0.45 -1.20; Ni 0.95 -2.61 0.81; Ni 1.51 -2.05 -1.47; Zr 0.38 -0.93 2.80; Zr 1.74 0.53 -2.36; Zr 2.96 -0.41 0.35; Zr -1.79 -2.27 0.99; Zr -1.11 1.63 -2.34; Zr -2.79 1.32 0.56; Zr -0.63 -1.52 -2.73; Ni -2.14 -0.16 2.58; Zr 2.32 2.51 -0.11"}, "host_atoms_displaced_over_1_Å_at_the_start": {"Ni": 2, "Zr": 3}, "rise_in_the_cell's_pressure_on_insertion_GPa": 1.63, "estimated_change_at_a_relaxed_volume_eV": {"solution_energy": -0.1, "barrier": -0.06}, "at_the_top": {"neighbours": {"Ni": {"count": 5, "shortest_Å": 2.33, "mean_Å": 2.65}, "Zr": {"count": 7, "shortest_Å": 2.74, "mean_Å": 3.23}}, "charge_e": 0.25, "volume_Å³": 19.6, "moment_μB": 0.0, "atoms_near": "Ni 2.14 -0.85 -0.35; Ni 1.02 2.25 0.48; Ni -2.22 -1.07 0.57; Ni -0.50 -0.43 2.59; Zr -1.87 1.55 1.28; Zr 0.75 1.42 -2.26; Zr -0.13 -2.77 0.96; Ni -1.00 2.86 -1.10; Zr 0.94 -1.83 -2.57; Zr 1.96 -1.32 2.48; Ni 2.64 1.01 2.01"}, "moving_most_across_the_top": "the guest", "at_the_end": {"neighbours": {"Ni": {"count": 2, "shortest_Å": 2.38, "mean_Å": 2.77}, "Zr": {"count": 8, "shortest_Å": 2.85, "mean_Å": 2.99}}, "charge_e": -1.0, "volume_Å³": 26.0, "moment_μB": 0.0}, "jump_Å": 3.26, "neighbours_left_behind": 10, "other_atoms_that_moved_over_1_Å": ["Ni 2.7", "Ni 1.2"], "band": [[0.0, 0.0], [0.3, 1.14], [0.5, 1.14], [0.7, 0.66], [0.9, 0.82], [1.2, 1.98], [1.7, 2.27], [2.5, 1.88], [2.9, 1.39], [2.9, 1.58], [3.3, 1.6]], "band's_warnings": ["neb_end_point"], "other_bands'_tops_eV": ["2.50", "2.94 (unfinished)", "3.25 (unfinished)"], "moved_with_spin": false, "rise_in_the_cell's_pressure_from_start_to_top_GPa": 0.42}}], "run_times": ["a search for paths on the learned potential PET-MAD-S 1.6 (101 atoms): 2,414 s on 16 vCPUs (Intel Xeon).", "r²SCAN relaxations and elastic bands in our DFT code, for a guest in a void, 13 runs (101 atoms): 61 to 128 s each on one H100.", "searches for saddles and their ends with a learned potential, and not DFT, 6 runs (101 atoms): 64 to 139 s each on one shared H100.", "a search for paths on the learned potential PET-MAD-S 1.6 (101 atoms): 2,465 s on 4 vCPUs (AMD EPYC).", "searches for lower electronic states, and single points in r²SCAN, PBEsol and RPBE, in our DFT code, 6 runs (101 atoms): 124 to 132 s each on one H100.", "r²SCAN relaxation of an element's crystal in our DFT code (1 atoms): 11 s on 8 vCPUs (AMD EPYC).", "PBEsol relaxation of an element's crystal in our DFT code (1 atoms): 8 s on 8 vCPUs (AMD EPYC).", "RPBE relaxation of an element's crystal in our DFT code (1 atoms): 9 s on 8 vCPUs (AMD EPYC).", "searches for lower electronic states, and single points in r²SCAN, PBEsol and RPBE, in our DFT code, 3 runs (100 atoms): 38 to 57 s each on one H200."]}